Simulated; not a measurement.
{"formula": "MgZr2Cu6", "space_group": "P6/mmm", "property": "orbital make-up of the electronic states", "method": {"name": "r²SCAN, with Löwdin's projections of the states", "program": "our DFT code", "known_error": "In our tests on 61 crystals, our DFT code and VASP agreed within 0.05 eV on a centre and 1 point on a share nine times in ten, but another choice of orbitals often changes a share by 10 to 60% of itself, and typically moves a centre by 0.1 eV, or by 0.3 for an early metal's d and 0.7 for a metal's p."}, "notes": ["Our DFT code projects the states on free atoms' orbitals, made orthogonal by Löwdin's method, and our own script averages over energy, so counts and shares are approximate.", "A shell's centre is the mean energy of the middle 80% of its filled states, over all its element's atoms, and its marks are the means around their 10% and 90% points. Its count includes its share of the bonds, so a formally empty shell has one too.", "Energies are from the Fermi level, and states are counted down to −12 eV, or −17 for Zr 4d. A shell may have gaps between its marks, so its centre is a mean and needn't be a level. Weight in a distant band can pull a mark far out, and the centre too.", "Densities of states are of both spins, and are converged to about 5%, except beside narrow peaks and in dips. Those at the Fermi level are averaged over about 0.1 eV, so beside a steep edge they take in its tail."], "caution": "Some of these results are doubtful; see the notes after them.", "structure": {"cell": {"a": 7.405, "c": 2.82}, "sites": [["Mg", "1a", 0, 0, 0], ["Zr", "2c", "1/3", "2/3", 0], ["Cu", "6k", 0.3294, 0, 0.5]], "relaxed_in": "r²SCAN", "starting_structure": "a calculated one from the Alexandria database"}, "values": {"filled_shells": {"Zr 4d": {"electrons_per_atom": 3.4, "centre_eV": -2.17, "lower_mark_eV": -4.8, "upper_mark_eV": -0.3}, "Cu 3d": {"electrons_per_atom": 9.7, "centre_eV": -3.16, "lower_mark_eV": -4.1, "upper_mark_eV": -2.2}}, "states_at_the_fermi_level_per_eV_per_atom": 0.55, "mean_states_per_eV_per_atom_in_ranges_from_the_fermi_level": {"−1.5 to 0 eV": 0.53, "−0.3 to 0 eV": 0.51, "0 to 0.3 eV": 0.56, "0 to 1.5 eV": 0.47}, "shares_at_the_fermi_level_percent": {"Zr 4d": 46, "Cu 3d": 12, "the rest": 43}, "states_at_the_fermi_level_per_eV_per_atom_of_its_element": {"Zr 4d": 1.13, "Cu 3d": 0.096}}, "ground_state": {"method": "r²SCAN", "program": "our DFT code", "energy_above_hull_meV_per_atom": 109, "magnetic_order": "none"}, "notes_on_the_results": {"notes": ["Within 1.5 eV of the Fermi level the density of states, per eV and atom and averaged over about 0.1 eV, is highest (0.71) at −0.60 eV. It stays above half of that from −1.08 to +0.72 eV. Within 1.5 eV of the Fermi level it is lowest (0.32) at +0.85 eV.", "The rest of the states lies in shells that aren't named, such as most elements' outer s, or in no orbital, as between the atoms. At the Fermi level it is so large that the named shells are a poor description. Most metals' empty p shells aren't projected on, so their neighbours' counts and shares take in part of that weight."]}, "run_times": {"this_property": ["Our DFT code, r²SCAN single point with density of states (9 atoms, 468 k-points, 2,300-point k-mesh for the density of states): 63 s on 4 vCPUs (Intel Xeon)."]}}